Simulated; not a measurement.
{"formula": "ZrNi2Rh", "space_group": "P4/mmm", "property": "phonon-limited electrical resistivity", "method": {"name": "An attempt at harmonic phonons and their coupling to each spin's electrons by linear response in PBEsol, without spin–orbit coupling", "program": "dft", "known_error": "It leaves out magnons and disorder of the spins, and in our tests it gave 0.24 to 0.79 times the measured resistivities of seven magnets that are ordered at 300 K, and Fe's current a polarisation of 21%, against 77% measured in a film (arXiv:2412.20531)."}, "notes": ["It's in PBEsol since we don't run r²SCAN's linear response on magnets."], "caution": "The crystal's structure or ground state is in some doubt; see the notes after the results.", "structure": {"cell": {"a": 3.771, "c": 3.851}, "sites": [["Zr", "1a", 0, 0, 0], ["Ni", "2e", 0, 0.5, 0.5], ["Rh", "1c", 0.5, 0.5, 0]], "relaxed_in": "r²SCAN", "starting_structure": "a calculated one from the Alexandria database"}, "values": {"resistivity_300K_microohm_cm": null}, "ground_state": {"method": "r²SCAN", "program": "dft", "energy_above_hull_meV_per_atom": 0, "magnetic_order": "ferromagnetic"}, "notes_on_the_results": {"notes": ["No value is given. PBEsol loses its moments, so the response would be of another state than the ground state's. Either state may be the real one.", "The remaining notes are on the crystal's structure and ground state.", "DFT often gives a metal weak moments that the real one lacks, so this one's may not be real."]}, "run_times": {"this_property": ["PBEsol single point (4 atoms, 150 k-points, spin-polarised): 5 s on 4 vCPUs (Intel Xeon).", "PBEsol relaxation, 2 runs (4 atoms): 17 s (686 k-points, spin-polarised, 6 steps) and 26 s (3,920 k-points, 5 steps) on 4 vCPUs (Intel Xeon).", "PBEsol relaxation (4 atoms, 3,920 k-points, spin-polarised, 2 steps): 14 s on 16 vCPUs (Intel Xeon).", "Together these used 6.9 vCPU-minutes."]}}